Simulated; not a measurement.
{"formula": "NaBaIrH6", "space_group": "F-43m", "property": "band gap under pressure", "method": {"name": "r²SCAN, from cells of slightly less and more volume with the shape and atoms relaxed, at 0 K", "program": "dft", "known_error": "In our tests of r²SCAN on nine mostly stiff crystals without moments, the gap's dE/d ln V was on average 1.0 eV from the measured one and its dE/dP 7 meV per GPa, though a soft crystal's error per GPa can be many times that."}, "notes": ["The slopes leave out spin–orbit coupling, which can change them.", "The remaining notes are on the crystal's structure and ground state.", "The gap in r²SCAN is typically 20 to 30% too narrow, by our tests.", "With spin–orbit coupling a gap in r²SCAN is usually too narrow, so it needn't be nearer the real one than the gap without."], "caution": "Some of these results are doubtful; see the notes after them.", "values": {"gap_slope_with_pressure_meV_per_GPa": 18.1, "gap_slope_with_log_volume_eV": -0.66, "least_direct_gap_slope_with_log_volume_eV": -0.74, "hydrostatic_bulk_modulus_GPa": 36.5}, "structure": {"cell": {"a": 7.789}, "sites": [["Na", "4a", 0, 0, 0], ["Ba", "4b", 0.5, 0.5, 0.5], ["Ir", "4c", 0.25, 0.25, 0.25], ["H", "24g", 0.0351, 0.25, 0.25]], "relaxed_in": "r²SCAN", "starting_structure": "a calculated one from the Materials Project"}, "ground_state": {"method": "r²SCAN", "program": "dft", "energy_above_hull_meV_per_atom": 0, "band_gap_eV": 3.57, "band_gap_with_spin_orbit_eV": 3.24, "magnetic_order": "none"}, "notes_on_the_results": {"notes": ["With 2% less and more volume (steps of 0.02 in ln V), and the shape and atoms relaxed, the pressure changes by +0.76 and −0.70 GPa, which is a bulk modulus of 36.5 GPa.", "The r²SCAN gap changes by +13 meV when squeezed and by −14 meV when stretched, so dE/d ln V is −0.66 eV and dE/dP is 18.1 meV per GPa.", "The least direct gap changes by +14 meV when squeezed and by −16 meV when stretched, so its dE/d ln V is −0.74 eV and its dE/dP is 20.4 meV per GPa.", "A slope of under 1 eV in the volume is within the method's error, so even its sign is unsure."]}, "run_times": {"this_property": ["r²SCAN relaxation in a fixed cell, 3 runs (9 atoms, 7×7×7 k-mesh, 3 steps): 10 to 11 s each on 4 vCPUs (AMD EPYC), summing to 31 s.", "r²SCAN single point with band energies, 3 runs (9 atoms, bands at 21 k-points): from 6 s to 7 s (both of those: 4×4×4 k-mesh) on 4 vCPUs (AMD EPYC), summing to 20 s.", "Together these used 3.4 vCPU-minutes."]}}